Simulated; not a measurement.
{"formula": "Sc7IrBr12", "space_group": "R-3", "property": "relaxed structure and formation energy", "method": {"name": "r²SCAN+rVV10", "program": "dft"}, "notes": ["A learned potential took the relaxation's first steps, and DFT finished it. No distortion of lower symmetry was looked for, except any that an order of spins or orbitals brings, so the crystal may be unstable against one.", "The values with spin–orbit coupling rest on a further run, with no atom moved. All the others leave it out. The states at the Fermi level that it has with the coupling are averaged over about 0.1 eV.", "The hull is built from a list of measured and predicted phases of these elements, in the same method. Most of those were relaxed by a learned potential and then loosely by DFT, which in a few left the potential's cell as it was.", "In our tests the cohesive energies of 22 transition metals missed by 0.4 eV per atom on average, and a compound carries its elements' errors in proportion.", "A label such as Sc1 counts that element's sites, in the structure's order.", "The formation energy is relative to hcp Sc (ferromagnetic in r²SCAN+rVV10, unlike the real metal; the moments lower that metal by about 40 meV per Sc atom), fcc Ir and solid Br₂.", "Our list of phases has no other structure of this formula, so none was compared.", "With spin–orbit coupling a gap in r²SCAN+rVV10 is usually too narrow, so it needn't be nearer the real one than the gap without."], "caution": "Some of these results are doubtful; see the notes after them.", "structure": {"cell": {"a": 13.902, "c": 9.608}, "sites": [["Sc", "3a", 0, 0, 0], ["Sc", "18f", 0.0462, 0.1665, 0.353], ["Ir", "3b", 0, 0, 0.5], ["Br", "18f", 0.0198, 0.5873, 0.1585], ["Br", "18f", 0.0498, 0.1756, 0.8396]], "relaxed_in": "r²SCAN+rVV10", "before_relaxation": {"source": "a guess, made by putting other elements into another crystal's structure, and relaxing or resizing it with learned potentials", "space_group": "R-3", "cell": {"a": 14.092, "c": 9.686}, "sites": [["Sc", "3a", 0, 0, 0], ["Sc", "18f", 0.0444, 0.1649, 0.3523], ["Ir", "3b", 0, 0, 0.5], ["Br", "18f", 0.0221, 0.5855, 0.1564], ["Br", "18f", 0.0483, 0.1734, 0.8404]]}}, "values": {"formation_energy_eV_per_atom": -1.735, "energy_above_hull_meV_per_atom": 0, "cohesive_energy_eV_per_atom": 4.48, "band_gap_eV": 0.11, "gap_is_direct": false, "least_direct_gap_eV": 0.15, "density_g_per_cm3": 4.54, "volume_Å3_per_atom": 26.8, "magnetic_order": "none", "formation_energy_with_spin_orbit_eV_per_atom": -1.733, "band_gap_with_spin_orbit_eV": 0.0, "states_at_fermi_level_with_spin_orbit_per_eV_per_atom": 0.51, "dimensions_of_bonding": 3, "is_polar": false, "nearest_neighbours_Å": {"Sc–Ir": 2.51, "Sc–Br": 2.67}, "neighbours": {"Sc1": "6 Br at 2.67 Å [ScBr₆ octahedron]", "Sc2": "1 Ir at 2.51 Å, 5 Br at 2.73 to 2.88 Å and 4 Sc (2 at 3.50 and 2 at 3.59 Å)", "Ir": "6 Sc at 2.51 Å [octahedron]", "Br1": "3 Sc (1 at 2.73, 1 at 2.79 and 1 at 2.88 Å)", "Br2": "3 Sc (1 at 2.67, 1 at 2.81 and 1 at 2.83 Å)"}, "lowest_mixture_of_other_formulas": [{"formula": "Sc19Ir4Br28", "space_group": "R3m", "share_of_atoms": 0.637, "formation_energy_eV_per_atom": -1.681, "structure_is_by_analogy": true}, {"formula": "ScBr2", "space_group": "R3m", "share_of_atoms": 0.263, "formation_energy_eV_per_atom": -1.782, "structure_is_from": "Alexandria"}, {"formula": "ScBr3", "space_group": "R-3", "share_of_atoms": 0.1, "formation_energy_eV_per_atom": -1.954, "structure_is_by_analogy": true}], "energy_above_that_mixture_meV_per_atom": -1}, "notes_on_the_results": {"notes": ["With a gap as narrow as this crystal's, r²SCAN+rVV10 can put the wrong valley lowest, as it does in Ge.", "Through its 6 Br, Sc1 shares edges with 6 Sc. Through its 5 Br, Sc2 shares edges with 2 Sc, and corners with 6 Sc (Sc–Br–Sc 79 to 175°). That count leaves out Ir.", "The relaxed crystal is itself among the listed phases, one built by analogy with a form of CoSc₇Br₁₂.", "No lower state came from starting with parallel or opposed spins. The first, coarse run had moments, which died in the relaxation.", "The band gap is indirect, from a point near k = (0.33, 0, 0.1) to the zone-boundary point k = (0.5, 0, 0.5). At their nearest, the two edges' k-points lie 0.27 Å⁻¹ apart. The least direct gap lies at the zone-boundary point k = (0.5, 0, 0.5). Here k is in the reciprocal axes of the conventional cell.", "With spin–orbit coupling any gap is at most 0.05 eV.", "In r²SCAN+rVV10, a gap as narrow as this crystal's is often half the real one, or less."], "on_the_method": {"known_error": "On compounds with a large volume per atom in our tests, it missed measured formation enthalpies by 0.06 eV per atom and volumes by 1.7% on average. Its competing phases and elements may have used any of our builds. Put on one zero, their energies agreed within 0.13 meV per atom in nine of ten, but about one magnetic run in fifty ended in another state."}}, "run_times": {"relaxation_and_ground_state": ["The learned potential PET-MAD, first guess at the structure, which DFT may not use (20 atoms): 9 s on 4 vCPUs (AMD EPYC).", "r²SCAN+rVV10 single point, 9 runs: from 5 s (20 atoms, 54 k-points, light settings) to 93 s (40 atoms, 32 k-points, spin-polarised, light settings) on 16 vCPUs (Intel Xeon), summing to 4.5 min.", "r²SCAN+rVV10 single point (20 atoms, 3×3×3 k-mesh): 7 s on 4 vCPUs (AMD EPYC).", "r²SCAN+rVV10 relaxation, 2 runs (20 atoms, 80 k-points, spin-polarised): 2.4 min (10 steps) and 4.9 min (9 steps) on 16 vCPUs (Intel Xeon).", "r²SCAN+rVV10 single point with band energies, 2 runs (20 atoms, 54 k-points): 15 s (bands at 53 k-points) and 29 s (bands at 60 k-points) on 16 vCPUs (Intel Xeon).", "r²SCAN+rVV10+SOC single point with band energies (20 atoms, 3×3×3 k-mesh, bands at 10 k-points): 29 s on 16 vCPUs (Intel Xeon).", "r²SCAN+rVV10+SOC single point with density of states (20 atoms, 54 k-points, 432-point k-mesh for the density of states): 7.7 min on 16 vCPUs (Intel Xeon).", "Together these used 5.5 vCPU-hours."]}}